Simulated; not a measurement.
{"formula": "EuO", "space_group": "Fm-3m", "property": "relaxed structure and ground state", "method": {"name": "optB86b-vdW", "program": "VASP 6.6.1", "in_general": "The crystal is relaxed with density functional theory in VASP, a plane-wave PAW code, using optB86b-vdW, a nonlocal van der Waals functional, with spin. DFT starts from a learned potential's guess (PET-MAD or PET-OMat) where that lies near the starting structure, and from the starting structure too where the guess goes far. A few collinear magnetic orders are tried wherever a moment survives, and the relaxation keeps the starting symmetry unless such an order lowers it. All this is at 0 K, for perfectly ordered crystals, without zero-point energy, spin–orbit coupling or a Hubbard U. VASP gives the energies, forces and stresses, and our own optimiser moves the atoms and the cell, with the stress corrected for the finite cutoff.", "caveats": ["The ground state's runs didn't search the filling of the open d or f shell, so a state of lower energy, perhaps with a gap, may have been missed."]}, "caution": "Some of these results are doubtful; see the notes after them.", "values": {"volume_Å3_per_atom": 15.73, "density_g_per_cm3": 8.87, "formation_energy_eV_per_atom": -3.033, "band_gap_eV": 0.0, "magnetic_order": "ferromagnetic", "net_spin_moment_μB_per_formula_unit": 6.92, "largest_atomic_spin_moment_μB": 6.55}, "structure": {"cell": {"a": 5.011}, "sites": [["Eu", "4a", 0, 0, 0], ["O", "4b", 0.5, 0.5, 0.5]], "relaxed_in": "optB86b-vdW", "starting_structure": "a measured one from the Crystallography Open Database", "before_relaxation": {"space_group": "Fm-3m", "cell": {"a": 5.144}, "sites": [["Eu", "4a", 0, 0, 0], ["O", "4b", 0.5, 0.5, 0.5]]}}, "measured": ["Measured at an unlisted temperature: a = 5.144 Å (Wyckoff, Crystal Structures, volume 1, 1963; COD 9008633). The relaxed volume is 7.6% smaller."], "notes_on_the_results": {"notes": ["Relaxed EuO: space group Fm-3m, 2 atoms in the primitive cell, 15.73 Å³ per atom, 8.87 g/cm³", "Neighbours: Eu has 6 O at 2.51 Å [EuO₆ octahedron]. O has 6 Eu at 2.51 Å. The shortest Eu–Eu distance is 3.54 Å.", "Formation energy: −3.033 eV per atom, from bcc Eu (space group Im-3m, antiferromagnetic in optB86b-vdW) and O₂ molecules.", "Magnetism: ferromagnetic, with a net moment of 6.92 μB per formula unit (μ₀M = 2.565 T). The pairs that O bridges at over 140° are Eu–O–Eu at 5.01 Å (180°). The moments within atomic spheres, whose radii are about 0.4 of each atom's shortest bond and so grow with it, are Eu 6.55, O −0.08 μB.", "This is the lowest state found from five collinear starts. On the structure relaxed from parallel spins, rougher runs with fewer k-points give the states these energies in meV per Eu, by the share of Eu–Eu pairs that are opposed: parallel, 0; 1/3 at 3.54 Å and 1/3 at 5.01 Å, +11.9; 2/3 at 3.54 Å and none at 5.01 Å, +28; half at 3.54 Å and all at 5.01 Å, +41. With each relaxed and with the full k-points, the best other state of short period lies 30 meV per Eu higher. An order that turns over less often, as with two layers up and two down, or unevenly, as with one spin in four, lies closer to parallel spins, at +13.1 meV per Eu with the full k-points, but isn't counted as the best other state. The list leaves out further states, from +42 up.", "Band gap (optB86b-vdW): none, as the valence and conduction bands overlap, by at least 0.59 eV. The density of states at the Fermi level, averaged over about 0.1 eV, is 0.69 per eV per atom. Its spin polarisation is 83%, in favour of the majority spin. But optB86b-vdW puts europium's filled 4f states too high, which often closes a gap, and makes what is said of the two spins unreliable. The electrons here nearly fill whole bands, so the real crystal may well be a semiconductor."], "on_the_method": {"caveats": ["The density of states at the Fermi level, averaged over about 0.1 eV, is 0.69 per eV per atom. Its spin polarisation is 83%, in favour of the majority spin. But optB86b-vdW puts europium's filled 4f states too high, which often closes a gap, and makes what is said of the two spins unreliable."]}}, "run_times": {"this_calculation": ["VASP, optB86b-vdW single point, 8 runs (spin-polarised): from 15 s (2 atoms, 5×5×5 k-mesh, light settings) to 5.8 min (8 atoms, 864 k-points) on 16 vCPUs, summing to 9.9 min.", "The learned potential PET-OMat, finite-difference Hessian to precondition DFT's relaxation, 6 runs: from 9 s (4 atoms) to 12 s (2 atoms) on 4 vCPUs (AMD EPYC), summing to 61 s.", "VASP, optB86b-vdW relaxation, 6 runs (spin-polarised, 3 steps): from 85 s (2 atoms, 11×11×11 k-mesh) to 4.8 min (8 atoms, 144 k-points) on 16 vCPUs, summing to 15 min.", "VASP, optB86b-vdW single point with band energies (2 atoms, 3,456 k-points, bands at 132 k-points, spin-polarised): 41 s on 16 vCPUs (AMD EPYC).", "Together these used 6.9 vCPU-hours."]}}